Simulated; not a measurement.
{"formula": "Sb3Te", "space_group": "Cmcm", "property": "plasma frequency and Fermi velocity", "method": {"name": "r²SCAN+rVV10", "program": "The DFT code and BoltzTraP2 26.3.1", "known_error": "In our tests on 28 metals, its plasma frequencies missed the measured ones by 13% in the median and were mostly too high, most of all in the magnets Fe and FeSn, at 1.7 and 2.6 times the measured."}, "notes": ["BoltzTraP2 interpolated the bands from 6945 irreducible k-points. The sums over the Fermi surface are at 300 K, without spin–orbit coupling. The plasma frequency is Drude's, unscreened. All electrons are taken to have one mean free path λ, which isn't calculated. Correlations that make electrons heavier are left out."], "structure": {"cell": {"a": 8.911, "b": 8.964, "c": 6.134}, "sites": [["Sb", "4c", 0, 0.0183, 0.25], ["Sb", "8g", 0.2395, 0.24, 0.25], ["Te", "4c", 0, 0.4983, 0.25]], "relaxed_in": "r²SCAN+rVV10", "starting_structure": "a calculated one from the Alexandria database"}, "values": {"plasma_frequency_eV": 7.01, "rms_fermi_velocity_1e5_m_per_s": 11.1, "resistivity_times_mean_free_path_1e-16_ohm_m2": 12.3, "lowest_plasma_frequency_eV": 5.93, "highest_plasma_frequency_eV": 8.73, "resistivity_times_mean_free_path_along_best_axis_1e-16_ohm_m2": 9.13, "resistivity_times_mean_free_path_along_worst_axis_1e-16_ohm_m2": 14.9}, "ground_state": {"method": "r²SCAN+rVV10", "program": "dft", "energy_above_hull_meV_per_atom": 93, "magnetic_order": "none"}, "notes_on_the_results": {"notes": ["The plasma frequency is 8.73 eV along c, 5.99 along a and 5.93 along b, with a root mean square of 7.01. On their own k-mesh, these sums have 0.46 states per eV and atom at the Fermi level.", "The resistivity times λ is 9.13 × 10⁻¹⁶ Ω m² along c, 14.8 along a and 14.9 along b, with a harmonic mean of 12.3."]}, "run_times": {"this_property": ["r²SCAN+rVV10 single point with band energies, 16 runs (8 atoms, 200 k-points): from 9 s (bands at 63 k-points) to 57 s (bands at 1,389 k-points) on 16 vCPUs (AMD EPYC), summing to 7.6 min.", "BoltzTraP2, band interpolation and Boltzmann transport, 5 runs (8 atoms, 11 bands): from 12 s (63 irreducible k-points) to 44 s (2,538 irreducible k-points) on 4 vCPUs (AMD EPYC), summing to 2.0 min.", "BoltzTraP2, band interpolation and Boltzmann transport (8 atoms, 11 bands, 6,945 irreducible k-points): 2.7 min on 32 vCPUs (AMD EPYC).", "Together these used 3.6 vCPU-hours."]}}